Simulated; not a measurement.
{"formula": "Sr3BrCl5", "space_group": "C2/m", "property": "band gap", "method": {"name": "HSE06, without phonons or spin–orbit coupling, but for the values that name the coupling", "program": "dft"}, "structure": {"cell": {"a": 13.197, "b": 9.38, "c": 10.581, "beta": 111.96}, "sites": [["Sr", "2a", 0, 0, 0], ["Sr", "2c", 0, 0, 0.5], ["Sr", "4i", 0.3311, 0, 0.8304], ["Sr", "4i", 0.3467, 0, 0.3222], ["Br", "4i", 0.1133, 0, 0.3044], ["Cl", "4g", 0, 0.3075, 0], ["Cl", "4i", 0.2294, 0, 0.03], ["Cl", "4i", 0.4226, 0, 0.6197], ["Cl", "8j", 0.1601, 0.195, 0.6754]], "relaxed_in": "r²SCAN+rVV10", "starting_structure": "a calculated one from the Alexandria database"}, "values": {"band_gap_eV": 6.28, "gap_type": "direct", "valence_top_at": "Γ", "conduction_bottom_at": "Γ", "least_direct_gap_eV": 6.28, "band_gap_with_spin_orbit_eV": 6.25}, "ground_state": {"method": "r²SCAN+rVV10", "program": "dft", "energy_above_hull_meV_per_atom": 93, "band_gap_eV": 5.56, "magnetic_order": "none"}, "notes_on_the_results": {"notes": ["The gap with spin–orbit coupling is HSE06's, less the 0.03 eV that the coupling takes from the gap in r²SCAN on this structure."], "on_the_method": {"known_error": "In our tests on 19 halides to which it gave over 6 eV, HSE06 was 2 eV narrower than the measured gap on average."}}, "run_times": {"this_property": ["HSE06 single point with band energies (18 atoms, 12 k-points, bands at 3 k-points): 23 s on 16 vCPUs (Intel Xeon).", "r²SCAN single point (18 atoms, 18 k-points): 17 s on 4 vCPUs (Intel Xeon).", "r²SCAN single point (18 atoms, 75 k-points): 8 s on 16 vCPUs (Intel Xeon).", "r²SCAN single point with band energies (18 atoms, 18 k-points, bands at 51 k-points): 16 s on 16 vCPUs (Intel Xeon).", "r²SCAN single point with band energies (18 atoms, 18 k-points, bands at 5 k-points): 19 s on 4 vCPUs (Intel Xeon).", "r²SCAN+SOC single point with band energies (18 atoms, 18 k-points, with a search for the band edges over many further k-points): 30 s on 16 vCPUs (Intel Xeon).", "Together these used 23 vCPU-minutes.", "Of these, the runs added for a study of the band edges with spin–orbit coupling (methods run: r²SCAN, r²SCAN+SOC) used 17 vCPU-minutes.", "A calculation may also rest on runs that weren't added for it."]}}